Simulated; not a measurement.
{"subject": "InGaZnO₄ with W on 4% of the Ga sites (4.9×10²⁰ cm⁻³)", "series": ["Dopants on 4% of the Ga sites of InGaZnO₄ (4.9×10²⁰ cm⁻³)", "W on Ga in InGaZnO₄"], "host": {"name": "InGaZnO₄", "space_group": "R3m", "conventional_vectors_ang": {"a": [-1.655, 2.867, 0.0], "b": [3.311, 0.0, 0.0], "c": [0.0, 0.0, -25.765]}, "about": "Its lattice was relaxed beforehand in our DFT code, with r²SCAN. It's a crystal with its Ga and Zn in separate layers. Real IGZO has those mixed, and in transistors is mostly amorphous.", "conduction_edge_at": "Γ", "valence_edge_at": "0.33 of the way from Γ to Z"}, "cell": {"about": "One neutral dopant in a periodic cell with the undoped lattice, so the dopants form an ordered array, all of them substitutional, with no pairs, clusters or compensating defects. It doesn't show whether so much can be dissolved, or how much of it would be active in a real sample. In particular, one neutral dopant can't form a negative DX centre by taking another's electron.", "formula": "Zn25In25Ga24O100W", "nearest_dopants_apart_ang": 12.8, "vectors_ang": [[0.0, -9.557, -8.588], [8.277, -4.779, 8.588], [-8.277, -4.779, 8.588]]}, "structure": {"method": "r²SCAN in VASP 6.6.1 (our patched build), on a k-mesh of 2×2×2, shifted off Γ, with our own optimiser. PBEsol first relaxed 7 starts with no symmetry in a cell of 63 atoms: the dopant on its site, with its neighbours moved out or in, with a bond broken in either of two ways, and shaken. r²SCAN then relaxed the lowest few there, each with the symmetry that it nearly had, and the best once more with no symmetry and a bond stretched. That search was repeated in a cell of 28 atoms, where free electrons cost more, and its best form, if new, was tried too. The lowest, and up to five others that might be lower at this concentration, were then relaxed in this cell. A form with less symmetry is taken only if it's lower by about 0.03 eV. In r²SCAN, a dopant whose valence differs from the replaced atom's began with a moment, and unless one is given lost it, or was lower without it. A hybrid's own relaxation, which wasn't run, might trap a carrier that this leaves free. On a k-mesh of 3×3×3, through Γ, the best form's forces were large, so it was relaxed again there. The other forms' energies are from before that, on the first mesh.", "known_error": "The search can miss a lower form for a dopant with two or more spare electrons. ", "site": "Ga site, beside 5 O", "point_group": "3m", "keeps_the_site's_symmetry": true, "dopant's_move_ang": 0.0, "bonds_ang": ["O 1.928", "O 1.928", "O 1.928", "O 2.054", "O 2.080"], "moment_bohr_magnetons": 2.01, "the_replaced_atom's_bonds_ang": ["O 1.911", "O 1.911", "O 1.911", "O 1.954", "O 1.971"], "atoms_near_the_dopant_ang": ["W 0.000 0.000 0.000", "O -1.670 0.964 0.001", "O 1.670 0.964 0.001", "O 0.000 -1.928 0.001", "O 0.000 0.000 2.054", "O 0.000 0.000 -2.080", "Zn -1.689 0.975 -2.586", "Zn 1.689 0.975 -2.586", "Zn 0.000 -1.950 -2.586", "Ga 3.371 -0.019 0.015", "Ga -3.371 -0.019 0.015", "Ga -1.702 -2.910 0.015", "Ga 1.702 -2.910 0.015", "Ga 1.669 2.929 0.015", "Ga -1.669 2.929 0.015", "In -1.670 0.964 3.094", "In 1.670 0.964 3.094", "In 0.000 -1.928 3.094", "O 3.303 0.006 -1.945", "O -3.303 0.006 -1.945", "O -1.647 -2.864 -1.945", "O 1.647 -2.864 -1.945", "O 1.657 2.858 -1.945", "O -1.657 2.858 -1.945", "O 3.301 0.006 1.954", "O -3.302 0.006 1.954", "O -1.646 -2.862 1.954", "O 1.646 -2.862 1.954", "O 1.656 2.856 1.954", "O -1.656 2.856 1.954", "O -3.324 -1.919 -0.012", "O 3.324 -1.919 -0.012", "O 0.000 3.838 -0.012"], "other_forms": [{"energy_over_it_eV": 0.01, "site": "Ga site, beside 5 O", "point_group": "m", "keeps_the_site's_symmetry": false, "dopant's_move_ang": 0.27, "bonds_ang": ["O 1.843", "O 1.994", "O 2.010", "O 2.021", "O 2.021"], "moment_bohr_magnetons": 1.62}], "notes": ["Another site or form lies close, and the other methods might prefer it."]}, "lattice_strain": {"method": "r²SCAN in VASP 6.6.1 (our patched build): the doped cell's stress, less the undoped cell's and corrected for the plane waves' cutoff and the forces left on its atoms, over the host's stiffness. This is the strain that would free the cell, to first order, averaged over the dopant's orientations. It includes the free carriers' own effect. The bands below are at the undoped lattice, and the gap's further change is the undoped host's under this strain, in r²SCAN.", "known_error": "Against measured lattices, for 17 dopants in Si, Ge, diamond, GaAs, GaSb and two oxides, the median error in the strain over the dopants' density was 0.25 Å³, or 9%, with every sign right, which passed our check. In those oxides, Nb's in SrTiO₃ was 1% too large, and Sn's in In₂O₃ 37% too small. It has no layered host.", "mean_linear_strain_percent": 0.195, "by_axis_percent": {"across c": 0.219, "along c": 0.147}, "linear_strain_over_the_dopants'_density_ang3": 3.97, "gap's_further_change_eV": -0.021}, "bands": {"method": "Each method is a self-consistent run in VASP 6.6.1 (our patched build) on the structure above, with a Gaussian smearing of 0.08 eV and no spin–orbit coupling. Our own script unfolds its orbitals by projecting them on the host's Bloch states. A doped cell's band edge is where most of the weight of the host's edge state has gone, so the dopant's own states may lie in the gap beyond it. Where the dopant splits degenerate states, an edge or valley is the mean of those that fold onto one k-point of the cell. Changes are from the same cell with no dopant, and an edge's own shift is against the mean potential at the cores of the host's atoms beyond the dopant's neighbours. A share on an atom is that of the weight within all the atoms' spheres. Carriers count as free where over half of their orbital (or 35%, if that gives a whole number of them) lies on the host's few states nearest the edge, or nearly all on its nearest dozen, and the edge itself holds some. Two filled orbitals that share one such state evenly count as one. The plane waves reach 430 eV, with the PAW files Ga_d_GW, In_d_GW, O_GW, W_sv and Zn_GW. The undoped host's Fermi surface for that many carriers comes from fine k-meshes of its primitive cell, in the same method, at 0 K, and gives the rigid bands' values. The unfolded band's shift and slope at one pair of k-points then give the values with the dopant, and those with the same carriers in a uniform background in its place. Those points lie away from the array's Bragg planes, on HSE06's surface for the nearest of 0.5, 1, 2 or 3 carriers in the cell. An ordered array also slows an orbital just by mixing in the host's states that it folds nearby, as a random alloy wouldn't. So the slope is divided by that which the same mixture of up to 14 of the nearest would have in the rigid bands. The Fermi level and the edges keep the array's repulsion between those states, except among nearly level ones, whose mean is taken. The optical mass is ne²/ε₀ωp², with ωp unscreened, so a measured plasma edge lies lower by about √ε∞. It has no enhancement by phonons. None of these functionals has the carriers' dynamical screening, which narrows a real doped crystal's gap, and only the hybrid has part of their exchange. The absorption edge is the lowest vertical transition that the carriers don't block, whether or not it's allowed, with no excitons or band tails. The band that holds no carriers is taken to shift as its edge does. The array folds host states near the conduction edge onto each other, and the dopant's self-consistent potential mixes them. The scattering potential is the root-mean-square matrix element between those that first become nearly level, about 0.80 eV from the edge and 0.50 Å⁻¹ apart, times the cell's volume. Where a second band is nearly level at the same wavevector, the mean includes the element with it too, which may be zero by symmetry. In the Born approximation the rate of scattering between them goes as its square. It isn't a mobility, and says nothing of scattering between other states. It's left out where the dopant mixes them strongly with further levels. Levels are from the doped cell's valence edge, and their ranges are over the k-points that were run. The dopant's own are the states with over a quarter of their weight on it, within the energies that were looked at.", "known_error": "The masses missed our check against measured plasma energies: for 10 pairs of host and dopant, HSE06's median error was 32%, and the meta-GGAs' 19 to 34%. In HSE06, Mo in In₂O₃ got no mass, and counts as a miss. P in Ge was within 1%, Sn in In₂O₃ about 10% too light, C in GaAs 45% too heavy, and Nb in SrTiO₃ 65% too light. Two labs' masses for Al in ZnO themselves differ by a factor of 1.8. The rise of the absorption edge, or of the Fermi level over the valence edge, missed our check: for 10 donors in oxides and GaN, HSE06's was always above the measured one, by a median of 0.24 eV, or 82%, and the meta-GGAs' by 0.23 to 0.29 eV. It had the right order in 39 of the 41 pairs of one lab's samples that differ by over 0.05 eV. The gap's narrowing by carriers missed our check: for Si in β-Ga₂O₃ and Zn in GaAs, HSE06 gave only about 12% of that inferred from measurements, and the meta-GGAs about 5%. Which of a dopant's carriers are bound, and its own levels, weren't checked against measurements, and one dopant in a cell can't be a mixture of charge states. Mo on 6.25% of In₂O₃'s In sites has no free electrons here in HSE06, though measured Mo-doped films have 2 to 5×10²⁰ cm⁻³. In our tests on F in ZnO and Al in Si, a cutoff of 620 eV with finer grids moved the meta-GGAs' change of gap, Fermi level and mass by at most 1%. For Al in 54 atoms of Si, a finer k-mesh moved HSE06's by 3%, 1% and under 1%. The array's shape matters. For 147 dopants in two shapes of cell, scaled to one concentration, r²SCAN's change of gap differed by a median of 0.012 eV (28% of it), and for one in ten by over 0.04 eV, or more than its own size. Between two shapes of cell, for 120 donors and acceptors in r²SCAN, the dopant's effect on the Fermi level differed by a median of 0.006 eV (2% of its depth), and for one in ten by over 0.04 eV (9%). Its effect on the mass differed by under 4% of the mass for nine in ten. ", "r²SCAN, a meta-GGA": {"k_mesh": "3×3×3, through Γ", "spin": "It was started with a moment, and the array's moments are all parallel. An edge's level is the two spins' mean.", "outcome": "Each dopant gives 1 free electron to the host's conduction band, or 4.9×10²⁰ cm⁻³.", "moment_bohr_magnetons": {"cell": 2.01, "in_the_dopant's_sphere": 1.5, "in_its_neighbours'": 0.17}, "undoped_gap_eV": 1.749, "gap_change_eV": 0.02, "conduction_edge": {"shift_eV": 0.003, "weight_kept_percent": 99, "on_the_dopant_percent": 0.5, "minority_spin_over_majority_eV": 0.013}, "valence_edge": {"shift_eV": -0.016, "weight_kept_percent": 96, "on_the_dopant_percent": 0.1, "minority_spin_over_majority_eV": 0.004}, "free_electrons": {"with_the_dopant": {"fermi_level_above_the_conduction_edge_eV": 0.776, "fermi_level_above_the_valence_edge_eV": 2.545, "absorption_edge's_rise_eV": 0.796, "optical_mass_in_electron_masses": 0.359, "unscreened_plasma_energy_eV": 1.37}, "undoped_in_a_uniform_background": {"gap_change_eV": -0.001, "fermi_level_above_the_conduction_edge_eV": 0.789, "absorption_edge's_rise_eV": 0.791, "optical_mass_in_electron_masses": 0.353, "unscreened_plasma_energy_eV": 1.38}, "undoped_with_rigid_bands": {"fermi_level_above_the_conduction_edge_eV": 0.788, "absorption_edge's_rise_eV": 0.79, "optical_mass_in_electron_masses": 0.354, "optical_mass_by_axis": {"across c": 0.354, "along c": 0.354}, "unscreened_plasma_energy_eV": 1.38, "states_at_the_fermi_level_per_eV_cm3": 1.1e+21}}, "band_at_the_fermi_surface": {"slope_over_the_undoped_band's": 0.99, "with_only_the_seven_nearest_put_down_to_the_array": 0.99, "with_the_array's_own_slowing": 0.99, "weight_kept_percent": 99, "on_the_dopant_percent": 0.4, "on_the_replaced_atom_when_undoped_percent": 0.6}, "scattering_potential_for_electrons_eV_ang3": 12.0, "dopant's_own_levels": [{"shell": "d", "lies": "in the conduction band", "spin": "majority", "mean_eV": 2.34, "range_eV": [2.33, 2.34], "filled_percent": 100, "on_the_dopant_percent": 71}, {"shell": "d", "lies": "in the conduction band", "spin": "majority", "mean_eV": 3.61, "range_eV": [3.47, 3.71], "filled_percent": 0, "on_the_dopant_percent": 52}, {"shell": "d", "lies": "in the conduction band", "spin": "minority", "mean_eV": 4.37, "range_eV": [4.19, 4.58], "filled_percent": 0, "on_the_dopant_percent": 55}], "energies_looked_at_eV": [-1.2, 5.3]}, "TASK, a meta-GGA made for band gaps": {"k_mesh": "3×3×3, through Γ", "spin": "It was started with a moment, and the array's moments are all parallel. An edge's level is the two spins' mean.", "outcome": "Each dopant gives 1 free electron to the host's conduction band, or 4.9×10²⁰ cm⁻³.", "moment_bohr_magnetons": {"cell": 2.04, "in_the_dopant's_sphere": 1.63, "in_its_neighbours'": 0.06}, "undoped_gap_eV": 2.669, "gap_change_eV": 0.006, "conduction_edge": {"shift_eV": -0.015, "weight_kept_percent": 99, "on_the_dopant_percent": 0.5, "minority_spin_over_majority_eV": 0.023}, "valence_edge": {"shift_eV": -0.021, "weight_kept_percent": 96, "on_the_dopant_percent": 0.1, "minority_spin_over_majority_eV": 0.004}, "free_electrons": {"with_the_dopant": {"fermi_level_above_the_conduction_edge_eV": 0.707, "fermi_level_above_the_valence_edge_eV": 3.382, "absorption_edge's_rise_eV": 0.713, "optical_mass_in_electron_masses": 0.372, "unscreened_plasma_energy_eV": 1.35}, "undoped_in_a_uniform_background": {"gap_change_eV": -0.011, "fermi_level_above_the_conduction_edge_eV": 0.718, "absorption_edge's_rise_eV": 0.709, "optical_mass_in_electron_masses": 0.367, "unscreened_plasma_energy_eV": 1.36}, "undoped_with_rigid_bands": {"fermi_level_above_the_conduction_edge_eV": 0.714, "absorption_edge's_rise_eV": 0.716, "optical_mass_in_electron_masses": 0.369, "optical_mass_by_axis": {"across c": 0.366, "along c": 0.375}, "unscreened_plasma_energy_eV": 1.35, "states_at_the_fermi_level_per_eV_cm3": 1.2e+21}}, "band_at_the_fermi_surface": {"slope_over_the_undoped_band's": 0.99, "with_only_the_seven_nearest_put_down_to_the_array": 0.99, "with_the_array's_own_slowing": 0.99, "weight_kept_percent": 99, "on_the_dopant_percent": 0.4, "on_the_replaced_atom_when_undoped_percent": 0.8}, "scattering_potential_for_electrons_eV_ang3": 11.0, "impurity_bands_in_the_gap": [{"spin": "majority", "mean_eV": 2.3, "range_eV": [2.3, 2.31], "filled_percent": 100, "on_the_dopant_percent": 71, "on_its_neighbours_percent": 20, "can_hold_electrons": 2}], "dopant's_own_levels": [{"shell": "d", "lies": "in the gap", "spin": "majority", "mean_eV": 2.3, "range_eV": [2.3, 2.31], "filled_percent": 100, "on_the_dopant_percent": 71}, {"shell": "d", "lies": "in the conduction band", "spin": "majority", "mean_eV": 3.92, "range_eV": [3.85, 4.04], "filled_percent": 0, "on_the_dopant_percent": 54}, {"shell": "d", "lies": "in the conduction band", "spin": "minority", "mean_eV": 5.08, "range_eV": [4.9, 5.35], "filled_percent": 0, "on_the_dopant_percent": 58}], "energies_looked_at_eV": [-1.2, 6.2]}, "LAK, a meta-GGA made for gaps and bonding": {"k_mesh": "3×3×3, through Γ", "spin": "It was started with a moment, and the array's moments are all parallel. An edge's level is the two spins' mean.", "outcome": "Each dopant gives 1 free electron to the host's conduction band, or 4.9×10²⁰ cm⁻³.", "moment_bohr_magnetons": {"cell": 2.02, "in_the_dopant's_sphere": 1.55, "in_its_neighbours'": 0.16}, "undoped_gap_eV": 1.98, "gap_change_eV": 0.025, "conduction_edge": {"shift_eV": 0.008, "weight_kept_percent": 99, "on_the_dopant_percent": 0.5, "minority_spin_over_majority_eV": 0.013}, "valence_edge": {"shift_eV": -0.017, "weight_kept_percent": 96, "on_the_dopant_percent": 0.1, "minority_spin_over_majority_eV": 0.005}, "free_electrons": {"with_the_dopant": {"fermi_level_above_the_conduction_edge_eV": 0.751, "fermi_level_above_the_valence_edge_eV": 2.756, "absorption_edge's_rise_eV": 0.776, "optical_mass_in_electron_masses": 0.363, "unscreened_plasma_energy_eV": 1.36}, "undoped_in_a_uniform_background": {"gap_change_eV": 0.006, "fermi_level_above_the_conduction_edge_eV": 0.763, "absorption_edge's_rise_eV": 0.771, "optical_mass_in_electron_masses": 0.358, "unscreened_plasma_energy_eV": 1.37}, "undoped_with_rigid_bands": {"fermi_level_above_the_conduction_edge_eV": 0.762, "absorption_edge's_rise_eV": 0.764, "optical_mass_in_electron_masses": 0.359, "optical_mass_by_axis": {"across c": 0.357, "along c": 0.361}, "unscreened_plasma_energy_eV": 1.37, "states_at_the_fermi_level_per_eV_cm3": 1.2e+21}}, "band_at_the_fermi_surface": {"slope_over_the_undoped_band's": 0.99, "with_only_the_seven_nearest_put_down_to_the_array": 0.99, "with_the_array's_own_slowing": 0.99, "weight_kept_percent": 99, "on_the_dopant_percent": 0.4, "on_the_replaced_atom_when_undoped_percent": 0.7}, "scattering_potential_for_electrons_eV_ang3": 8.0, "dopant's_own_levels": [{"shell": "d", "lies": "in the conduction band", "spin": "majority", "mean_eV": 2.19, "range_eV": [2.18, 2.19], "filled_percent": 100, "on_the_dopant_percent": 71}, {"shell": "d", "lies": "in the conduction band", "spin": "majority", "mean_eV": 3.73, "range_eV": [3.63, 3.86], "filled_percent": 0, "on_the_dopant_percent": 57}, {"shell": "d", "lies": "in the conduction band", "spin": "minority", "mean_eV": 4.4, "range_eV": [4.3, 4.44], "filled_percent": 0, "on_the_dopant_percent": 54}, {"shell": "d", "lies": "in the conduction band", "spin": "minority", "mean_eV": 4.9, "range_eV": [4.83, 4.97], "filled_percent": 0, "on_the_dopant_percent": 62}], "energies_looked_at_eV": [-1.2, 5.5]}, "no_result": {"HSE06": "It wasn't run in this cell."}, "agreement": "The methods agree on the number of free carriers. At the undoped lattice the gap widens in r²SCAN and LAK, and changes by no more than 0.01 eV in TASK. Against the rigid bands', the optical mass changes by no more than 8% in r²SCAN, TASK and LAK."}, "run_times": ["PBEsol relaxation of a doped cell in VASP, 14 runs (28 to 63 atoms): 150 to 1,272 s each on 8 vCPUs (AMD EPYC).", "r²SCAN relaxation of a doped cell in VASP, 16 runs (28 to 175 atoms): 1,013 to 23,696 s each on 32 vCPUs (AMD EPYC, Intel Xeon).", "r²SCAN relaxation of a doped cell in VASP, 2 runs (28 atoms): 1,373 to 1,527 s each on 16 vCPUs (AMD EPYC).", "r²SCAN stress of the doped cell in VASP, 2 runs (175 atoms): 13,016 to 14,848 s each on 32 vCPUs (AMD EPYC, Intel Xeon).", "r²SCAN stress of the undoped cell in VASP (175 atoms): 6,287 s on 32 vCPUs (AMD EPYC).", "r²SCAN bands of the doped cell in VASP (175 atoms): 13,104 s on 32 vCPUs (AMD EPYC).", "r²SCAN bands of the undoped cell in VASP (175 atoms): 2,347 s on 32 vCPUs (AMD EPYC).", "r²SCAN bands of the undoped cell with carriers in a uniform background in VASP (175 atoms): 4,016 s on 32 vCPUs (Intel Xeon).", "TASK bands of the doped cell in VASP (175 atoms): 21,894 s on 32 vCPUs (Intel Xeon).", "TASK bands of the undoped cell in VASP (175 atoms): 14,621 s on 32 vCPUs (AMD EPYC).", "TASK bands of the undoped cell with carriers in a uniform background in VASP (175 atoms): 7,512 s on 32 vCPUs (AMD EPYC).", "LAK bands of the doped cell in VASP (175 atoms): 7,857 s on 32 vCPUs (AMD EPYC).", "LAK bands of the undoped cell in VASP (175 atoms): 4,769 s on 32 vCPUs (AMD EPYC).", "LAK bands of the undoped cell with carriers in a uniform background in VASP (175 atoms): 3,983 s on 32 vCPUs (AMD EPYC)."]}